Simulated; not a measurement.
{"material": "amorphous SiO₂/largely crystalline HfO₂ with an oxide layer of 50% Ga and 50% In", "family": "dipole layers between amorphous silica and largely crystalline hafnia", "design": {"dopant": "Ga", "codopant": "In", "share": 50}, "added_cations_1e14_per_cm2": {"Ga": 3.63, "In": 3.63}, "method": "Learned potentials made this structure. NEP89 quenched the two films, and PET-MAD relaxed them, and then, with every mass set to 25 u, melted the middle of the stack at 5000 K, held it at 3200 K for 4.5 ps, cooled it to 1400 K in 9 ps and then to 100 K, and relaxed it. r²SCAN at 500 eV (PAW, Γ point, dipole correction) then relaxed it for up to 12 steps, towards 0.12 eV/Å. Atoms tagged 0 stayed where the potentials put them, and those tagged 2 moved as one body. The undoped stacks' and crystalline oxides' values were calculated beforehand in the DFT code, with the same PAW files. A threshold shift is the vacuum step of a blank, which is the same stack with a layer of HfO₂, less this stack's.", "check_against_measurements": "This method missed its check: for six elements, differences between mean shifts were 0.32 V off, where 0.25 was allowed and predicting no change gives 0.44. That supports a large change's direction, and not its size. The other quantities are unchecked. No measured shift was compared for Ga. No measured shift was compared for In.", "limits": "There is no silicon channel, gate metal or fixed charge, and the layer was put at the interface by hand. The potentials have no explicit long-range electrostatics. PET-MAD's energies favour large dipoles more than r²SCAN's do, so it probably exaggerates differences between layers. The slab's free faces can set its gap. The melt's height is fixed by an assumed volume for each oxide, which the added thickness mostly repeats.", "note": "This is one small glass. Its step scatters from glass to glass by 0.6 to 1.2 V, depending on the layer, so only the mean of many is a prediction. A state's shares are as the DFT code divides it among the atoms, and another division would give other shares.", "zero_of_the_shifts": "The blank only adds HfO₂ to HfO₂, which should shift nothing, yet its vacuum step lies 0.26 ± 0.05 V from that of the stack with no layer, for an unknown cause. So the zero of these shifts is unsure by about that much, and those from the blank were mostly more negative than the measured ones. This layer's mean shift is negative from the blank and positive from the stack with no layer, so the calculation doesn't show which way it moves a threshold.", "threshold_shift_of_all_cells_V": {"mean": -0.091, "standard_error": 0.069, "cells": 128, "mean_from_the_stack_with_no_layer": 0.173}, "r2SCAN": {"vacuum_step_hafnia_less_silica_eV": -1.676, "slab_gap_eV": 2.541, "highest_filled_state_shares": {"Si": 0.0, "O": 0.95, "Hf": 0.05, "In": 0.0, "Ga": 0.0}, "lowest_empty_state_shares": {"Si": 0.01, "O": 0.53, "Hf": 0.06, "In": 0.37, "Ga": 0.03}, "threshold_shift_V": -0.726, "largest_force_left_eV_per_angstrom": 0.116, "dopants": {"Ga": {"effective_coordination_number": 3.82, "oxygen_bond_angstrom": 1.858, "share_of_its_oxygens_on_Si": 0.57, "share_of_its_oxygens_on_Hf": 0.36}, "In": {"effective_coordination_number": 4.14, "oxygen_bond_angstrom": 2.098, "share_of_its_oxygens_on_Si": 0.21, "share_of_its_oxygens_on_Hf": 0.71}}, "Si_O_Si_bridges": 42, "oxygens_on_one_Si": 12, "O_O_bonds": 0}, "structure_from_the_learned_potentials": {"cell_angstrom": [10.5, 10.5, 29.0], "elements": "Si O O O O O Si Si Si O O Si O O O O Si O Si O O Si Si O O O Si O O Si O O Si Si O Si O Si O O Si Si Si O O O O O Si O O O O O O O O O Si O O O Si O Si O Si O O O Si O Hf Hf Hf O O O O O O O O O O O O Hf Hf Hf O O Hf Hf Hf O Hf Hf O Hf Hf O O O O O Hf O O O Hf Hf O Hf O O O Hf O Hf O O O O O O O O Hf O O O O O O Hf Hf Hf O Hf O O O O O In Ga O Ga O O O O In O Ga O O In O O Ga In O", "tags": "11100010111010010101100000010100011110001100100101010010101101101001010122221122211221111112112221212121112211112111221221111222221221212221112211111111111111111111", "positions_angstrom": [[9.495, 5.522, 11.533], [8.937, 5.333, 10.046], [4.661, 10.209, 10.277], [1.648, 9.165, 5.8], [3.771, 7.743, 5.422], [7.476, 1.032, 6.063], [3.617, 2.432, 12.689], [8.667, 5.42, 8.477], [6.96, 4.319, 12.806], [1.737, 7.978, 12.184], [6.494, 3.794, 11.313], [5.131, 8.196, 6.21], [9.763, 3.345, 15.55], [7.151, 5.95, 8.357], [3.136, 3.356, 7.366], [7.189, 7.737, 12.465], [9.757, 3.975, 6.454], [8.414, 4.981, 12.606], [4.71, 3.02, 7.338], [4.556, 2.248, 11.42], [1.999, 4.22, 9.617], [0.182, 9.459, 6.416], [2.316, 7.725, 6.119], [6.136, 0.165, 8.086], [9.752, 8.157, 6.079], [8.655, 4.036, 7.643], [6.038, 0.501, 6.526], [4.284, 8.035, 12.428], [9.465, 2.635, 5.649], [1.878, 4.415, 11.235], [4.958, 1.707, 6.4], [1.26, 6.576, 5.7], [10.224, 6.617, 6.264], [3.055, 7.257, 11.6], [4.312, 1.903, 17.956], [5.755, 2.632, 10.405], [7.284, 3.171, 14.029], [5.891, 5.716, 7.368], [1.317, 1.88, 8.667], [0.708, 3.971, 7.171], [6.162, 10.464, 9.679], [0.439, 7.463, 13.08], [0.189, 0.71, 8.826], [9.818, 6.382, 7.836], [10.364, 8.53, 14.12], [0.458, 9.828, 7.992], [9.933, 0.17, 5.701], [6.758, 1.387, 10.263], [9.016, 1.282, 6.417], [0.886, 0.13, 12.842], [6.062, 6.858, 6.194], [0.012, 0.352, 10.361], [9.345, 1.273, 8.038], [4.539, 5.926, 8.259], [3.424, 7.583, 10.067], [2.402, 7.455, 7.729], [9.872, 7.038, 11.922], [9.585, 5.311, 5.526], [10.071, 0.401, 11.899], [2.268, 3.094, 12.106], [4.741, 8.423, 7.78], [9.504, 1.849, 12.319], [1.998, 0.377, 13.976], [5.104, 2.772, 8.882], [7.425, 9.232, 11.916], [5.697, 9.625, 5.703], [1.774, 3.389, 8.236], [0.346, 4.649, 11.6], [5.662, 4.224, 6.768], [2.89, 5.633, 11.686], [3.788, 7.325, 8.536], [7.161, 9.322, 10.28], [4.358, 4.507, 23.138], [7.858, 9.759, 23.156], [6.108, 1.842, 22.041], [7.858, 0.727, 21.763], [2.825, 7.226, 19.809], [5.528, 8.411, 14.974], [6.109, 8.465, 23.525], [4.359, 3.254, 21.553], [7.862, 8.509, 21.57], [6.132, 5.105, 16.134], [3.778, 6.508, 14.875], [6.106, 5.654, 23.57], [6.104, 0.408, 23.577], [2.514, 2.118, 19.845], [6.192, 2.143, 19.917], [4.292, 4.742, 15.288], [4.248, 8.675, 19.408], [6.111, 6.008, 18.046], [5.987, 9.747, 19.273], [4.358, 0.726, 21.756], [9.502, 6.196, 18.328], [2.723, 6.056, 18.251], [4.357, 9.761, 23.153], [0.857, 0.728, 21.756], [0.858, 4.508, 23.143], [7.896, 3.451, 19.468], [4.36, 8.506, 21.569], [7.711, 8.574, 19.481], [7.856, 4.506, 23.141], [2.129, 4.528, 15.844], [2.608, 0.411, 23.574], [9.594, 2.083, 19.648], [3.86, 9.784, 17.437], [4.515, 7.312, 17.705], [2.609, 7.097, 22.05], [9.604, 3.215, 23.516], [0.834, 5.254, 18.119], [2.379, 9.614, 14.93], [4.328, 3.381, 19.402], [2.568, 0.658, 18.301], [9.611, 8.467, 23.526], [9.639, 0.994, 17.764], [10.079, 6.951, 16.514], [2.672, 4.568, 19.695], [7.858, 5.982, 21.758], [9.607, 1.845, 22.045], [6.036, 7.293, 19.893], [9.609, 7.098, 22.051], [2.61, 5.655, 23.571], [2.875, 10.033, 19.796], [0.776, 10.23, 17.631], [7.681, 7.321, 17.901], [6.083, 4.574, 19.453], [2.609, 3.215, 23.508], [0.853, 3.255, 21.559], [9.609, 0.41, 23.578], [2.608, 1.844, 22.039], [7.857, 3.255, 21.556], [0.889, 6.137, 13.898], [9.608, 5.655, 23.571], [0.859, 5.98, 21.757], [2.074, 7.379, 16.686], [0.858, 8.505, 21.569], [0.86, 3.597, 19.486], [0.858, 9.762, 23.152], [6.108, 7.097, 22.049], [6.107, 3.213, 23.51], [3.83, 8.373, 15.91], [4.196, 4.742, 17.649], [8.063, 4.816, 17.839], [4.359, 5.98, 21.752], [2.608, 8.467, 23.523], [8.923, 9.803, 12.194], [0.282, 8.987, 16.019], [5.782, 7.3, 13.526], [9.572, 4.626, 19.802], [4.636, 9.932, 12.061], [8.44, 10.167, 18.499], [9.448, 7.454, 19.84], [0.967, 2.37, 17.709], [5.868, 5.373, 13.477], [9.07, 1.808, 14.237], [9.415, 0.501, 15.8], [1.07, 3.038, 15.939], [7.701, 2.238, 17.554], [1.621, 1.663, 14.87], [6.166, 0.915, 18.207], [6.317, 10.196, 12.666], [4.14, 3.201, 13.993], [1.079, 6.124, 15.664], [7.772, 3.874, 15.99], [3.396, 0.757, 13.071]]}, "structure_after_r2SCAN": {"cell_angstrom": [10.5, 10.5, 29.0], "elements": "Si O O O O O Si Si Si O O Si O O O O Si O Si O O Si Si O O O Si O O Si O O Si Si O Si O Si O O Si Si Si O O O O O Si O O O O O O O O O Si O O O Si O Si O Si O O O Si O Hf Hf Hf O O O O O O O O O O O O Hf Hf Hf O O Hf Hf Hf O Hf Hf O Hf Hf O O O O O Hf O O O Hf Hf O Hf O O O Hf O Hf O O O O O O O O Hf O O O O O O Hf Hf Hf O Hf O O O O O In Ga O Ga O O O O In O Ga O O In O O Ga In O", "tags": "11100010111010010101100000010100011110001100100101010010101101101001010122221122211221111112112221212121112211112111221221111222221221212221112211111111111111111111", "positions_angstrom": [[9.473, 5.438, 11.495], [8.915, 5.212, 10.024], [4.663, 10.18, 10.263], [1.648, 9.165, 5.8], [3.771, 7.743, 5.422], [7.476, 1.032, 6.063], [3.58, 2.317, 12.597], [8.667, 5.42, 8.477], [6.89, 4.32, 12.639], [1.682, 7.961, 12.082], [6.489, 3.844, 11.128], [5.131, 8.196, 6.21], [9.499, 3.122, 15.257], [7.151, 5.95, 8.357], [3.136, 3.356, 7.366], [7.202, 7.735, 12.446], [9.757, 3.975, 6.454], [8.382, 4.936, 12.58], [4.71, 3.02, 7.338], [4.614, 2.203, 11.412], [1.999, 4.242, 9.594], [0.182, 9.459, 6.416], [2.316, 7.725, 6.119], [6.136, 0.165, 8.086], [9.752, 8.157, 6.079], [8.655, 4.036, 7.643], [6.038, 0.501, 6.526], [4.237, 7.993, 12.417], [9.465, 2.635, 5.649], [1.856, 4.378, 11.209], [4.958, 1.707, 6.4], [1.26, 6.576, 5.7], [10.224, 6.617, 6.264], [3.016, 7.219, 11.577], [4.024, 1.729, 17.66], [5.772, 2.608, 10.357], [7.038, 3.081, 13.783], [5.891, 5.716, 7.368], [1.317, 1.88, 8.667], [0.708, 3.971, 7.171], [6.158, 10.445, 9.668], [0.356, 7.434, 12.917], [0.189, 0.71, 8.826], [9.818, 6.382, 7.836], [10.23, 8.496, 13.929], [0.458, 9.828, 7.992], [9.933, 0.17, 5.701], [6.769, 1.357, 10.258], [9.016, 1.282, 6.417], [0.794, 0.194, 12.817], [6.062, 6.858, 6.194], [0.018, 0.306, 10.342], [9.345, 1.273, 8.038], [4.539, 5.926, 8.259], [3.434, 7.557, 10.067], [2.402, 7.455, 7.729], [9.827, 6.991, 11.738], [9.585, 5.311, 5.526], [10.02, 0.457, 11.844], [2.257, 3.016, 12.011], [4.741, 8.423, 7.78], [9.415, 1.899, 12.189], [1.957, 0.246, 13.902], [5.104, 2.772, 8.882], [7.401, 9.226, 11.9], [5.697, 9.625, 5.703], [1.774, 3.389, 8.236], [0.321, 4.564, 11.574], [5.662, 4.224, 6.768], [2.848, 5.598, 11.687], [3.788, 7.325, 8.536], [7.151, 9.301, 10.271], [4.043, 4.336, 22.839], [7.543, 9.588, 22.857], [5.793, 1.671, 21.742], [7.543, 0.556, 21.464], [2.494, 7.088, 19.557], [5.406, 8.201, 14.917], [5.794, 8.294, 23.226], [4.044, 3.083, 21.254], [7.546, 8.337, 21.272], [5.865, 4.928, 15.925], [3.532, 6.31, 14.746], [5.791, 5.483, 23.271], [5.79, 0.237, 23.278], [2.218, 1.954, 19.531], [5.879, 1.962, 19.62], [3.992, 4.548, 15.218], [3.921, 8.546, 19.138], [5.834, 5.86, 17.813], [5.67, 9.592, 19.031], [4.043, 0.555, 21.457], [9.202, 6.025, 18.078], [2.41, 5.895, 18.041], [4.042, 9.59, 22.854], [0.542, 0.557, 21.458], [0.543, 4.337, 22.844], [7.593, 3.271, 19.188], [4.045, 8.335, 21.27], [7.4, 8.421, 19.194], [7.541, 4.335, 22.842], [1.824, 4.312, 15.595], [2.293, 0.24, 23.275], [9.265, 1.915, 19.375], [3.575, 9.603, 17.189], [4.194, 7.117, 17.498], [2.294, 6.926, 21.751], [9.289, 3.044, 23.217], [0.538, 5.084, 17.85], [2.316, 9.38, 14.662], [4.022, 3.194, 19.115], [2.266, 0.503, 17.977], [9.296, 8.296, 23.227], [9.303, 0.84, 17.46], [9.752, 6.691, 16.223], [2.368, 4.404, 19.442], [7.543, 5.811, 21.459], [9.292, 1.674, 21.746], [5.748, 7.123, 19.608], [9.294, 6.927, 21.752], [2.295, 5.484, 23.272], [2.527, 9.886, 19.488], [0.449, 10.067, 17.345], [7.394, 7.162, 17.624], [5.776, 4.4, 19.175], [2.294, 3.044, 23.21], [0.538, 3.084, 21.26], [9.294, 0.239, 23.279], [2.293, 1.673, 21.74], [7.542, 3.084, 21.257], [0.768, 6.093, 13.712], [9.293, 5.484, 23.272], [0.544, 5.808, 21.458], [1.749, 7.229, 16.471], [0.543, 8.334, 21.27], [0.553, 3.43, 19.207], [0.543, 9.59, 22.853], [5.794, 6.926, 21.75], [5.792, 3.042, 23.211], [3.632, 8.149, 15.689], [3.872, 4.56, 17.401], [7.765, 4.668, 17.602], [4.044, 5.809, 21.453], [2.293, 8.296, 23.224], [8.856, 9.882, 12.2], [0.084, 8.695, 15.866], [5.783, 7.211, 13.435], [9.274, 4.465, 19.53], [4.601, 9.869, 12.036], [8.085, 10.028, 18.216], [9.146, 7.313, 19.557], [0.61, 2.199, 17.464], [5.797, 5.36, 13.252], [8.585, 1.568, 13.967], [8.993, 0.363, 15.546], [0.772, 2.813, 15.678], [7.415, 2.107, 17.275], [1.701, 1.399, 14.997], [5.886, 0.737, 17.902], [6.281, 10.174, 12.669], [4.05, 3.017, 13.949], [0.797, 5.891, 15.468], [7.556, 3.76, 15.742], [3.331, 0.656, 12.959]]}, "run_times": ["melt and quench of 2 cells with the learned potential PET-MAD, 64 runs (164 atoms): 2,065 to 4,685 s each on 4 vCPUs (AMD EPYC, Intel Xeon).", "r²SCAN relaxation, 128 runs (164 atoms): 97 to 764 s each on 16 vCPUs (AMD EPYC, Intel Xeon).", "HSE06 single point, 4 runs (164 atoms): 404 to 773 s each on 16 vCPUs (AMD EPYC, Intel Xeon)."]}